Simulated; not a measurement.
{"series": "on Ge(100)-(2×1), with one SH and one H on each dimer, and every SH on the same side of the row: MMe₃ binds at S–H and loses Me as CH₄", "what_changes": "the central atom M", "about": "These values are gathered from the members' own records, and the series may have further members that aren't given here. A pair of members is compared in the methods that have both. The methods disagree on it if two put it in opposite orders, each by more than any stated margin, and it's otherwise too close to tell if one is within that margin. Signs are counted likewise. A percentage is null where the mean size is within the margin. Agreement between methods doesn't show that they're right.", "quantities": [{"quantity": "the barrier from the lowest earlier minimum on the surface to the saddle, in eV", "methods_and_checks": [{"for": ["Al (monomer)"], "about": "Plane-wave PAW DFT on slabs in the DFT code, with no zero-point terms. A learned potential proposed the structures, r²SCAN+rVV10 converged them, and any other method is a single point on those. This sort of step missed our check against measurements. Against 4 measured apparent activation energies, of silanes with silica's OH and of water with Al–CH₃, with zero-point terms added, r²SCAN+rVV10 was off by 0.27 eV on average (31% of their mean size), and too low in 2. On the same structures the error was 0.26 eV (30%) in HSE06-D3(BJ), 0.28 eV (33%) in rev-vdW-DF2, 0.48 eV (56%) in RPBE. Of 5 differences over 0.3 eV between those cases, r²SCAN+rVV10 had the right sign in 3, and was off by 0.45 eV (55%) on average. One reference was measured in supercritical CO₂, and one is our slope through two measured rates. No barrier of a metal precursor, or on a nitride, was checked. As a rough test of energies, one molecule's ligand exchanges in r²SCAN+rVV10 released this share of a whole cycle's measured heat, which includes the film's condensation: 72% for Al₂O₃. RPBE has no dispersion term, so can put a state that dispersion binds, as it does a large adsorbed molecule, far too high. The methods' agreement is therefore also counted without it."}, {"for": ["In"], "about": "Plane-wave PAW DFT on slabs in the DFT code, with no zero-point terms. A learned potential proposed the structures, r²SCAN+rVV10 converged them, and any other method is a single point on those. This sort of step missed our check against measurements. Against 4 measured apparent activation energies, of silanes with silica's OH and of water with Al–CH₃, with zero-point terms added, r²SCAN+rVV10 was off by 0.27 eV on average (31% of their mean size), and too low in 2. On the same structures the error was 0.26 eV (30%) in HSE06-D3(BJ), 0.28 eV (33%) in rev-vdW-DF2, 0.48 eV (56%) in RPBE. Of 5 differences over 0.3 eV between those cases, r²SCAN+rVV10 had the right sign in 3, and was off by 0.45 eV (55%) on average. One reference was measured in supercritical CO₂, and one is our slope through two measured rates. No barrier of a metal precursor, or on a nitride, was checked. As a rough test of energies, one molecule's ligand exchanges in r²SCAN+rVV10 released this share of a whole cycle's measured heat, which includes the film's condensation: 72% for Al₂O₃. RPBE has no dispersion term, so can put a state that dispersion binds, as it does a large adsorbed molecule, far too high. The methods' agreement is therefore also counted without it. A value “on a cluster” is a hybrid's on the slab, corrected to the named method on a cluster that is cut from it, and so isn't independent of that hybrid's."}], "members": [{"member": "Al (monomer)", "r²SCAN+rVV10": 0.54, "HSE06-D3(BJ)": 0.59, "rev-vdW-DF2": 0.53, "RPBE": 0.47, "ωB97M-V": 0.75}, {"member": "In", "r²SCAN+rVV10": 0.6, "CCSD(T) on a cluster": 0.82, "HSE06-D3(BJ)": 0.67, "rev-vdW-DF2": 0.59, "RPBE": 0.54, "ωB97M-V": 0.85}], "agreement": {"margin": 0.03, "all methods but RPBE and CCSD(T) on a cluster": {"on_each_member's_sign": {"agree": 2, "disagree": 0}, "on_each_pair's_order": {"agree": 1, "disagree": 0}}, "all methods": {"on_each_member's_sign": {"agree": 2, "disagree": 0}, "on_each_pair's_order": {"agree": 1, "disagree": 0}}, "HSE06-D3(BJ) against r²SCAN+rVV10": {"on_each_member's_sign": {"agree": 2, "disagree": 0}, "on_each_pair's_order": {"agree": 1, "disagree": 0}, "mean_difference": 0.06, "mean_absolute_difference_as_percent_of_the_mean_size": 10.5, "mean_absolute_difference_in_changes_between_members_as_percent_of_their_mean_size": 33.3}, "rev-vdW-DF2 against r²SCAN+rVV10": {"on_each_member's_sign": {"agree": 2, "disagree": 0}, "on_each_pair's_order": {"agree": 1, "disagree": 0}, "mean_difference": -0.01, "mean_absolute_difference_as_percent_of_the_mean_size": 1.8, "mean_absolute_difference_in_changes_between_members_as_percent_of_their_mean_size": 0.0}, "ωB97M-V against r²SCAN+rVV10": {"on_each_member's_sign": {"agree": 2, "disagree": 0}, "on_each_pair's_order": {"agree": 1, "disagree": 0}, "mean_difference": 0.23, "mean_absolute_difference_as_percent_of_the_mean_size": 40.4, "mean_absolute_difference_in_changes_between_members_as_percent_of_their_mean_size": 66.7}, "RPBE against r²SCAN+rVV10": {"on_each_member's_sign": {"agree": 2, "disagree": 0}, "on_each_pair's_order": {"agree": 1, "disagree": 0}, "mean_difference": -0.065, "mean_absolute_difference_as_percent_of_the_mean_size": 11.4, "mean_absolute_difference_in_changes_between_members_as_percent_of_their_mean_size": 16.7}}}, {"quantity": "the largest rise on the whole way from the reactants to the products, any desorption included, in eV", "methods_and_checks": [{"for": ["Al (monomer)"], "about": "Plane-wave PAW DFT on slabs in the DFT code, with no zero-point terms. A learned potential proposed the structures, r²SCAN+rVV10 converged them, and any other method is a single point on those. This sort of step missed our check against measurements. Against 4 measured apparent activation energies, of silanes with silica's OH and of water with Al–CH₃, with zero-point terms added, r²SCAN+rVV10 was off by 0.27 eV on average (31% of their mean size), and too low in 2. On the same structures the error was 0.26 eV (30%) in HSE06-D3(BJ), 0.28 eV (33%) in rev-vdW-DF2, 0.48 eV (56%) in RPBE. Of 5 differences over 0.3 eV between those cases, r²SCAN+rVV10 had the right sign in 3, and was off by 0.45 eV (55%) on average. One reference was measured in supercritical CO₂, and one is our slope through two measured rates. No barrier of a metal precursor, or on a nitride, was checked. As a rough test of energies, one molecule's ligand exchanges in r²SCAN+rVV10 released this share of a whole cycle's measured heat, which includes the film's condensation: 72% for Al₂O₃. RPBE has no dispersion term, so can put a state that dispersion binds, as it does a large adsorbed molecule, far too high. The methods' agreement is therefore also counted without it."}, {"for": ["In"], "about": "Plane-wave PAW DFT on slabs in the DFT code, with no zero-point terms. A learned potential proposed the structures, r²SCAN+rVV10 converged them, and any other method is a single point on those. This sort of step missed our check against measurements. Against 4 measured apparent activation energies, of silanes with silica's OH and of water with Al–CH₃, with zero-point terms added, r²SCAN+rVV10 was off by 0.27 eV on average (31% of their mean size), and too low in 2. On the same structures the error was 0.26 eV (30%) in HSE06-D3(BJ), 0.28 eV (33%) in rev-vdW-DF2, 0.48 eV (56%) in RPBE. Of 5 differences over 0.3 eV between those cases, r²SCAN+rVV10 had the right sign in 3, and was off by 0.45 eV (55%) on average. One reference was measured in supercritical CO₂, and one is our slope through two measured rates. No barrier of a metal precursor, or on a nitride, was checked. As a rough test of energies, one molecule's ligand exchanges in r²SCAN+rVV10 released this share of a whole cycle's measured heat, which includes the film's condensation: 72% for Al₂O₃. RPBE has no dispersion term, so can put a state that dispersion binds, as it does a large adsorbed molecule, far too high. The methods' agreement is therefore also counted without it. A value “on a cluster” is a hybrid's on the slab, corrected to the named method on a cluster that is cut from it, and so isn't independent of that hybrid's."}], "members": [{"member": "Al (monomer)", "r²SCAN+rVV10": 0.54, "HSE06-D3(BJ)": 0.59, "rev-vdW-DF2": 0.53, "RPBE": 0.56, "ωB97M-V": 0.75}, {"member": "In", "r²SCAN+rVV10": 0.6, "CCSD(T) on a cluster": 0.82, "HSE06-D3(BJ)": 0.67, "rev-vdW-DF2": 0.59, "RPBE": 0.76, "ωB97M-V": 0.85}], "agreement": {"margin": 0.03, "all methods but RPBE and CCSD(T) on a cluster": {"on_each_member's_sign": {"agree": 2, "disagree": 0}, "on_each_pair's_order": {"agree": 1, "disagree": 0}}, "all methods": {"on_each_member's_sign": {"agree": 2, "disagree": 0}, "on_each_pair's_order": {"agree": 1, "disagree": 0}}, "HSE06-D3(BJ) against r²SCAN+rVV10": {"on_each_member's_sign": {"agree": 2, "disagree": 0}, "on_each_pair's_order": {"agree": 1, "disagree": 0}, "mean_difference": 0.06, "mean_absolute_difference_as_percent_of_the_mean_size": 10.5, "mean_absolute_difference_in_changes_between_members_as_percent_of_their_mean_size": 33.3}, "rev-vdW-DF2 against r²SCAN+rVV10": {"on_each_member's_sign": {"agree": 2, "disagree": 0}, "on_each_pair's_order": {"agree": 1, "disagree": 0}, "mean_difference": -0.01, "mean_absolute_difference_as_percent_of_the_mean_size": 1.8, "mean_absolute_difference_in_changes_between_members_as_percent_of_their_mean_size": 0.0}, "ωB97M-V against r²SCAN+rVV10": {"on_each_member's_sign": {"agree": 2, "disagree": 0}, "on_each_pair's_order": {"agree": 1, "disagree": 0}, "mean_difference": 0.23, "mean_absolute_difference_as_percent_of_the_mean_size": 40.4, "mean_absolute_difference_in_changes_between_members_as_percent_of_their_mean_size": 66.7}, "RPBE against r²SCAN+rVV10": {"on_each_member's_sign": {"agree": 2, "disagree": 0}, "on_each_pair's_order": {"agree": 1, "disagree": 0}, "mean_difference": 0.09, "mean_absolute_difference_as_percent_of_the_mean_size": 15.8, "mean_absolute_difference_in_changes_between_members_as_percent_of_their_mean_size": 233.3}}}, {"quantity": "the saddle's energy from the gas, in eV", "methods_and_checks": [{"for": ["Al (monomer)"], "about": "Plane-wave PAW DFT on slabs in the DFT code, with no zero-point terms. A learned potential proposed the structures, r²SCAN+rVV10 converged them, and any other method is a single point on those. This sort of step missed our check against measurements. Against 4 measured apparent activation energies, of silanes with silica's OH and of water with Al–CH₃, with zero-point terms added, r²SCAN+rVV10 was off by 0.27 eV on average (31% of their mean size), and too low in 2. On the same structures the error was 0.26 eV (30%) in HSE06-D3(BJ), 0.28 eV (33%) in rev-vdW-DF2, 0.48 eV (56%) in RPBE. Of 5 differences over 0.3 eV between those cases, r²SCAN+rVV10 had the right sign in 3, and was off by 0.45 eV (55%) on average. One reference was measured in supercritical CO₂, and one is our slope through two measured rates. No barrier of a metal precursor, or on a nitride, was checked. As a rough test of energies, one molecule's ligand exchanges in r²SCAN+rVV10 released this share of a whole cycle's measured heat, which includes the film's condensation: 72% for Al₂O₃. RPBE has no dispersion term, so can put a state that dispersion binds, as it does a large adsorbed molecule, far too high. The methods' agreement is therefore also counted without it."}, {"for": ["In"], "about": "Plane-wave PAW DFT on slabs in the DFT code, with no zero-point terms. A learned potential proposed the structures, r²SCAN+rVV10 converged them, and any other method is a single point on those. This sort of step missed our check against measurements. Against 4 measured apparent activation energies, of silanes with silica's OH and of water with Al–CH₃, with zero-point terms added, r²SCAN+rVV10 was off by 0.27 eV on average (31% of their mean size), and too low in 2. On the same structures the error was 0.26 eV (30%) in HSE06-D3(BJ), 0.28 eV (33%) in rev-vdW-DF2, 0.48 eV (56%) in RPBE. Of 5 differences over 0.3 eV between those cases, r²SCAN+rVV10 had the right sign in 3, and was off by 0.45 eV (55%) on average. One reference was measured in supercritical CO₂, and one is our slope through two measured rates. No barrier of a metal precursor, or on a nitride, was checked. As a rough test of energies, one molecule's ligand exchanges in r²SCAN+rVV10 released this share of a whole cycle's measured heat, which includes the film's condensation: 72% for Al₂O₃. RPBE has no dispersion term, so can put a state that dispersion binds, as it does a large adsorbed molecule, far too high. The methods' agreement is therefore also counted without it. A value “on a cluster” is a hybrid's on the slab, corrected to the named method on a cluster that is cut from it, and so isn't independent of that hybrid's."}], "members": [{"member": "Al (monomer)", "r²SCAN+rVV10": -0.29, "HSE06-D3(BJ)": -0.32, "rev-vdW-DF2": -0.19, "RPBE": 0.56, "ωB97M-V": -0.07}, {"member": "In", "r²SCAN+rVV10": -0.15, "CCSD(T) on a cluster": 0.06, "HSE06-D3(BJ)": -0.14, "rev-vdW-DF2": -0.03, "RPBE": 0.76, "ωB97M-V": 0.08}], "agreement": {"margin": 0.03, "all methods but RPBE and CCSD(T) on a cluster": {"on_each_member's_sign": {"agree": 1, "disagree": 1}, "on_each_pair's_order": {"agree": 1, "disagree": 0}}, "all methods": {"on_each_member's_sign": {"agree": 0, "disagree": 2}, "on_each_pair's_order": {"agree": 1, "disagree": 0}}, "HSE06-D3(BJ) against r²SCAN+rVV10": {"on_each_member's_sign": {"agree": 2, "disagree": 0}, "on_each_pair's_order": {"agree": 1, "disagree": 0}, "mean_difference": -0.01, "mean_absolute_difference_as_percent_of_the_mean_size": 9.1, "mean_absolute_difference_in_changes_between_members_as_percent_of_their_mean_size": 28.6}, "rev-vdW-DF2 against r²SCAN+rVV10": {"on_each_member's_sign": {"agree": 1, "disagree": 0, "too_close_to_tell": 1}, "on_each_pair's_order": {"agree": 1, "disagree": 0}, "mean_difference": 0.11, "mean_absolute_difference_as_percent_of_the_mean_size": 50.0, "mean_absolute_difference_in_changes_between_members_as_percent_of_their_mean_size": 14.3}, "ωB97M-V against r²SCAN+rVV10": {"on_each_member's_sign": {"agree": 1, "disagree": 1}, "on_each_pair's_order": {"agree": 1, "disagree": 0}, "mean_difference": 0.225, "mean_absolute_difference_as_percent_of_the_mean_size": 102.3, "mean_absolute_difference_in_changes_between_members_as_percent_of_their_mean_size": 7.1}, "RPBE against r²SCAN+rVV10": {"on_each_member's_sign": {"agree": 0, "disagree": 2}, "on_each_pair's_order": {"agree": 1, "disagree": 0}, "mean_difference": 0.88, "mean_absolute_difference_as_percent_of_the_mean_size": 400.0, "mean_absolute_difference_in_changes_between_members_as_percent_of_their_mean_size": 42.9}}}, {"quantity": "the adsorption energy, in eV", "methods_and_checks": [{"for": ["Al (monomer)"], "about": "Plane-wave PAW DFT on slabs in the DFT code, with no zero-point terms. A learned potential proposed the structures, r²SCAN+rVV10 converged them, and any other method is a single point on those. This sort of step missed our check against measurements. Against 4 measured apparent activation energies, of silanes with silica's OH and of water with Al–CH₃, with zero-point terms added, r²SCAN+rVV10 was off by 0.27 eV on average (31% of their mean size), and too low in 2. On the same structures the error was 0.26 eV (30%) in HSE06-D3(BJ), 0.28 eV (33%) in rev-vdW-DF2, 0.48 eV (56%) in RPBE. Of 5 differences over 0.3 eV between those cases, r²SCAN+rVV10 had the right sign in 3, and was off by 0.45 eV (55%) on average. One reference was measured in supercritical CO₂, and one is our slope through two measured rates. No barrier of a metal precursor, or on a nitride, was checked. As a rough test of energies, one molecule's ligand exchanges in r²SCAN+rVV10 released this share of a whole cycle's measured heat, which includes the film's condensation: 72% for Al₂O₃. RPBE has no dispersion term, so can put a state that dispersion binds, as it does a large adsorbed molecule, far too high. The methods' agreement is therefore also counted without it."}, {"for": ["In"], "about": "Plane-wave PAW DFT on slabs in the DFT code, with no zero-point terms. A learned potential proposed the structures, r²SCAN+rVV10 converged them, and any other method is a single point on those. This sort of step missed our check against measurements. Against 4 measured apparent activation energies, of silanes with silica's OH and of water with Al–CH₃, with zero-point terms added, r²SCAN+rVV10 was off by 0.27 eV on average (31% of their mean size), and too low in 2. On the same structures the error was 0.26 eV (30%) in HSE06-D3(BJ), 0.28 eV (33%) in rev-vdW-DF2, 0.48 eV (56%) in RPBE. Of 5 differences over 0.3 eV between those cases, r²SCAN+rVV10 had the right sign in 3, and was off by 0.45 eV (55%) on average. One reference was measured in supercritical CO₂, and one is our slope through two measured rates. No barrier of a metal precursor, or on a nitride, was checked. As a rough test of energies, one molecule's ligand exchanges in r²SCAN+rVV10 released this share of a whole cycle's measured heat, which includes the film's condensation: 72% for Al₂O₃. RPBE has no dispersion term, so can put a state that dispersion binds, as it does a large adsorbed molecule, far too high. The methods' agreement is therefore also counted without it. A value “on a cluster” is a hybrid's on the slab, corrected to the named method on a cluster that is cut from it, and so isn't independent of that hybrid's."}], "members": [{"member": "Al (monomer)", "r²SCAN+rVV10": -0.83, "HSE06-D3(BJ)": -0.9, "rev-vdW-DF2": -0.72, "RPBE": 0.1, "ωB97M-V": -0.82}, {"member": "In", "r²SCAN+rVV10": -0.74, "CCSD(T) on a cluster": -0.76, "HSE06-D3(BJ)": -0.81, "rev-vdW-DF2": -0.62, "RPBE": 0.22, "ωB97M-V": -0.77}], "agreement": {"margin": 0.03, "all methods but RPBE and CCSD(T) on a cluster": {"on_each_member's_sign": {"agree": 2, "disagree": 0}, "on_each_pair's_order": {"agree": 1, "disagree": 0}}, "all methods": {"on_each_member's_sign": {"agree": 0, "disagree": 2}, "on_each_pair's_order": {"agree": 1, "disagree": 0}}, "HSE06-D3(BJ) against r²SCAN+rVV10": {"on_each_member's_sign": {"agree": 2, "disagree": 0}, "on_each_pair's_order": {"agree": 1, "disagree": 0}, "mean_difference": -0.07, "mean_absolute_difference_as_percent_of_the_mean_size": 8.9, "mean_absolute_difference_in_changes_between_members_as_percent_of_their_mean_size": 0.0}, "rev-vdW-DF2 against r²SCAN+rVV10": {"on_each_member's_sign": {"agree": 2, "disagree": 0}, "on_each_pair's_order": {"agree": 1, "disagree": 0}, "mean_difference": 0.115, "mean_absolute_difference_as_percent_of_the_mean_size": 14.6, "mean_absolute_difference_in_changes_between_members_as_percent_of_their_mean_size": 11.1}, "ωB97M-V against r²SCAN+rVV10": {"on_each_member's_sign": {"agree": 2, "disagree": 0}, "on_each_pair's_order": {"agree": 1, "disagree": 0}, "mean_difference": -0.01, "mean_absolute_difference_as_percent_of_the_mean_size": 2.5, "mean_absolute_difference_in_changes_between_members_as_percent_of_their_mean_size": 44.4}, "RPBE against r²SCAN+rVV10": {"on_each_member's_sign": {"agree": 0, "disagree": 2}, "on_each_pair's_order": {"agree": 1, "disagree": 0}, "mean_difference": 0.945, "mean_absolute_difference_as_percent_of_the_mean_size": 120.4, "mean_absolute_difference_in_changes_between_members_as_percent_of_their_mean_size": 33.3}}}, {"quantity": "the reaction energy, in eV", "methods_and_checks": [{"for": ["Al (monomer)"], "about": "Plane-wave PAW DFT on slabs in the DFT code, with no zero-point terms. A learned potential proposed the structures, r²SCAN+rVV10 converged them, and any other method is a single point on those. This sort of step missed our check against measurements. Against 4 measured apparent activation energies, of silanes with silica's OH and of water with Al–CH₃, with zero-point terms added, r²SCAN+rVV10 was off by 0.27 eV on average (31% of their mean size), and too low in 2. On the same structures the error was 0.26 eV (30%) in HSE06-D3(BJ), 0.28 eV (33%) in rev-vdW-DF2, 0.48 eV (56%) in RPBE. Of 5 differences over 0.3 eV between those cases, r²SCAN+rVV10 had the right sign in 3, and was off by 0.45 eV (55%) on average. One reference was measured in supercritical CO₂, and one is our slope through two measured rates. No barrier of a metal precursor, or on a nitride, was checked. As a rough test of energies, one molecule's ligand exchanges in r²SCAN+rVV10 released this share of a whole cycle's measured heat, which includes the film's condensation: 72% for Al₂O₃. RPBE has no dispersion term, so can put a state that dispersion binds, as it does a large adsorbed molecule, far too high. The methods' agreement is therefore also counted without it."}, {"for": ["In"], "about": "Plane-wave PAW DFT on slabs in the DFT code, with no zero-point terms. A learned potential proposed the structures, r²SCAN+rVV10 converged them, and any other method is a single point on those. This sort of step missed our check against measurements. Against 4 measured apparent activation energies, of silanes with silica's OH and of water with Al–CH₃, with zero-point terms added, r²SCAN+rVV10 was off by 0.27 eV on average (31% of their mean size), and too low in 2. On the same structures the error was 0.26 eV (30%) in HSE06-D3(BJ), 0.28 eV (33%) in rev-vdW-DF2, 0.48 eV (56%) in RPBE. Of 5 differences over 0.3 eV between those cases, r²SCAN+rVV10 had the right sign in 3, and was off by 0.45 eV (55%) on average. One reference was measured in supercritical CO₂, and one is our slope through two measured rates. No barrier of a metal precursor, or on a nitride, was checked. As a rough test of energies, one molecule's ligand exchanges in r²SCAN+rVV10 released this share of a whole cycle's measured heat, which includes the film's condensation: 72% for Al₂O₃. RPBE has no dispersion term, so can put a state that dispersion binds, as it does a large adsorbed molecule, far too high. The methods' agreement is therefore also counted without it. A value “on a cluster” is a hybrid's on the slab, corrected to the named method on a cluster that is cut from it, and so isn't independent of that hybrid's."}], "members": [{"member": "Al (monomer)", "r²SCAN+rVV10": -2.15, "HSE06-D3(BJ)": -2.2, "rev-vdW-DF2": -2.03, "RPBE": -1.62, "ωB97M-V": -2.07}, {"member": "In", "r²SCAN+rVV10": -2.17, "CCSD(T) on a cluster": -2.11, "HSE06-D3(BJ)": -2.19, "rev-vdW-DF2": -2.01, "RPBE": -1.54, "ωB97M-V": -2.06}], "agreement": {"margin": 0.03, "all methods but RPBE and CCSD(T) on a cluster": {"on_each_member's_sign": {"agree": 2, "disagree": 0}, "on_each_pair's_order": {"agree": 0, "disagree": 0, "too_close_to_tell": 1}}, "all methods": {"on_each_member's_sign": {"agree": 2, "disagree": 0}, "on_each_pair's_order": {"agree": 0, "disagree": 0, "too_close_to_tell": 1}}, "HSE06-D3(BJ) against r²SCAN+rVV10": {"on_each_member's_sign": {"agree": 2, "disagree": 0}, "on_each_pair's_order": {"agree": 0, "disagree": 0, "too_close_to_tell": 1}, "mean_difference": -0.035, "mean_absolute_difference_as_percent_of_the_mean_size": 1.6, "mean_absolute_difference_in_changes_between_members_as_percent_of_their_mean_size": null}, "rev-vdW-DF2 against r²SCAN+rVV10": {"on_each_member's_sign": {"agree": 2, "disagree": 0}, "on_each_pair's_order": {"agree": 0, "disagree": 0, "too_close_to_tell": 1}, "mean_difference": 0.14, "mean_absolute_difference_as_percent_of_the_mean_size": 6.5, "mean_absolute_difference_in_changes_between_members_as_percent_of_their_mean_size": null}, "ωB97M-V against r²SCAN+rVV10": {"on_each_member's_sign": {"agree": 2, "disagree": 0}, "on_each_pair's_order": {"agree": 0, "disagree": 0, "too_close_to_tell": 1}, "mean_difference": 0.095, "mean_absolute_difference_as_percent_of_the_mean_size": 4.4, "mean_absolute_difference_in_changes_between_members_as_percent_of_their_mean_size": null}, "RPBE against r²SCAN+rVV10": {"on_each_member's_sign": {"agree": 2, "disagree": 0}, "on_each_pair's_order": {"agree": 0, "disagree": 0, "too_close_to_tell": 1}, "mean_difference": 0.58, "mean_absolute_difference_as_percent_of_the_mean_size": 26.9, "mean_absolute_difference_in_changes_between_members_as_percent_of_their_mean_size": null}}}]}